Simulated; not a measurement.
{"subject": "A step of wet etching: the Sn–N bond of Sn(OH)₃–NHSn(OH)₃, attacked in water by H₃PO₄, with 3 further water molecules", "context": "The cluster is a free molecule that stands for one site of the oxidised surface of a nitride of Sn, with no lattice to hold it. A metal starts with at most four neighbours here, fewer than it has in many solids, and so may react far more easily than its film. Its levels include its uptake of water, which is taken to be fast, so they aren't like for like with a nonmetal's. It can take up only the case's own few waters, which it shares with any second metal, so it may still have too few. The etchant is met in hot phosphoric acid. Clusters and etchants are crossed systematically, so this needn't be a workable etch, and one step's rate isn't a film's etch rate.", "cluster_smiles": "[OH][Sn]([OH])([OH])[NH:2][Sn:1]([OH])([OH])[OH]", "etchant_smiles": "[OH:3]P(O)(O)=O", "numbered_atoms": "1 is the centre, 2 leaves it, and 3 or an atom like it attacks. Protons on N, O, S and halogens are free to move, so the names are of the starting forms.", "total_charge": 0, "method": {"search": "A learned potential (OrbMol-v2), with a correction for the solvent that we fitted to DFT, searched at random for the complexes, intermediates and saddles, with protons passing directly or by way of the other molecules. It kept only paths on which the named etchant breaks the named bond, though a water may bind the centre too, and which leave the cluster's other bonds whole. So an attack by another of the molecules, on another bond or on a capping group may be faster. It also left out structures with a further bridge to a metal, which can be much lower. Most of that search ran on a quicker network that we taught to copy the potential, which then refined the lowest. A second search tried more of the waters on each metal, and other ways of sharing them and their protons, at the minima and saddles of the likelier paths, and a third did so again at those that then seemed to decide the barrier. DFT converged those that seemed clearly lower, and ωB97M-V chose among them. B3LYP-D4 binds each of a metal's ligands about 10 kJ/mol more weakly than ωB97M-V. That, and its liking for H₃O⁺, were then allowed for in choosing those forms, the paths and the side wells. All structures are closed shells, so no path by way of radicals, or of the solid's own electrons and holes, was searched.", "structures_and_vibrations": "B3LYP-D4 in PySCF, in a C-PCM continuum of water with SMD's radii (but at least 2 Å for metals), then converged the lowest candidates, followed each saddle downhill to both its ends by relaxations in short steps, and gave the vibrations, by differences of its forces. Its basis is def2-SVP on H to F, and def2-TZVP on heavier atoms without the main groups' f functions, with diffuse functions on N, chalcogens and halogens. Every structure, vibration and energy here is from DFT or beyond. ", "energies": "Final energies are single points by PySCF, in the def2-TZVPD basis with density fitting, in SMD's continuum of water at 25 °C, with SMD18's radii for Br and I and at least 2 Å for each metal. Elements past Kr have def2's scalar-relativistic core potentials, and there is no other relativity, no spin–orbit coupling and no counterpoise correction. The second continuum is C-PCM, with 1.2 times the van der Waals radii (1.32 Å for H, and at least 2.4 Å for metals) and no surface tensions. The values in a vacuum are on the same structures. There most ions with two or more negative charges don't bind their last electrons, which only the basis holds in. CCSD(T) is a composite estimate of its basis limit in a vacuum, with ωB97M-V's solvation energy added: Hartree–Fock in quadruple zeta, MP2's correlation extrapolated from triple and quadruple zeta (both by PySCF), and Psi4's DLPNO-CCSD(T) less its local MP2 in triple zeta, with its normal cut-offs, but for a tight one on pairs and looser ones on triples. The bases are jun-cc-pV(n+d)Z for H, B to F and Al to Cl, cc-pwCVnZ for the d block, and aug-cc-pwCVnZ less its highest diffuse shell for the heavier p block, with core potentials from Cu on. The d block's outer cores and the heavier p block's d shells are correlated, and other cores are frozen. On 14 small reactions of ours, the local approximation was 0.014 eV (0.6% of their mean size) from canonical CCSD(T) on average, and at most 0.04 eV (3%), and bound every complex a little too weakly.", "charges_and_bond_orders": "Charges, Wiberg's bond orders (both in intrinsic atomic orbitals) and frontier levels are ωB97M-V's in SMD. Atoms are numbered by their lines in that point's own structure, and angles are in degrees.", "free_energies": "A free energy adds to each method's energy the zero-point and thermal terms of a rigid rotor and harmonic oscillator, with Grimme's free-rotor entropy for soft modes, at 1 mol/L. Each state is the lowest arrangement that was found for it, with no symmetry number or entropy of conformers, so values are for one bond. Changes of conformer and of hydrogen bonds, the moves of protons away from an intermediate's centre or within the reactants' and products' complexes, and a metal's uptake of water are all taken to be fast.", "barriers_and_rates": "The barrier is the largest rise in free energy along the path, from the separate reactants, their complex, or any intermediate that is reached before that rise's top. B3LYP-D4, with estimated thermal terms, judges which minima off the path are so reached. But where such a minimum seemed deep enough to raise the barrier, and its way in lay within about 30 kJ/mol of that top, ωB97M-V at 25 °C settles it for all methods. Every method's barrier is along the path that is lowest by ωB97M-V, which needn't be its own lowest. Rates are Eyring's, with no tunnelling or recrossing. The continuum is that of pure water at 25 °C at every temperature, which is a rough stand-in for a hot or concentrated bath, and its own entropy is counted in the energy. Bringing molecules together costs a gas's entropy here, so a barrier from the separate reactants probably grows too fast with temperature, by roughly 15 kJ/mol in 100 K, and these rates give no reliable activation energy."}, "known_errors": "These calculations missed their check against measurements, in every method. On 31 measured rates of molecules in water, ωB97M-V's barriers are 13 kJ/mol (17%) off on average, which is over a hundredfold in rate. It orders 49 of 53 clearly different pairs of molecules' rates rightly, but its differences are about as far off as the measured ones are large. Against 19 etch rates of Si, Ge and their compounds, each taken as one site's barrier, it's 27 kJ/mol (30%) off, and orders only 16 of 21 clear pairs rightly, so it doesn't predict selectivities. Its 22 activation energies are 30 kJ/mol (51%) too low on average. No molecule tested an oxidation, fluoride's attack on Si, or any bond of Si or Ge but Si–O, and nothing tested HfO₂, ZrO₂, a low-k film or any III–V compound but AlN. For metals, ωB97M-V's barriers are 15 kJ/mol (29%) too low on average for eight exchanges on dissolved Al and Ga. Against nine etch rates of metals' oxides they are 44 (54%) too low, and order only 8 of 14 clear pairs rightly. In our own tests, three new searches in place of the one, with an earlier and less thorough way of following them up, moved 102 barriers by 4 kJ/mol (6%) on average, 13 of them by over 10, and by at most 26. Converging and vibrating the structures again in a triple-zeta basis on every atom moved 21 smaller cases' barriers by 1.2 kJ/mol (1.4%) on average, and by at most 4. The forces leave out the grid's response. Adding it, on a finer grid, moved 34 structures' free energies by 0.3 kJ/mol on average (0.4% of a typical barrier), and by at most 3.", "separate_reactants": {"about": "The zero of every level is the cluster alone at 1 mol/L, and the etchant together with its waters at 1 mol/L, each in the continuum. Its metal has taken up no more water there, so the other levels include any that it then binds.", "cluster": {"centre": "Sn6", "centre's_charge": 1.98, "centre's_neighbours": [{"atoms": "Sn6–N5", "group": "NH(Sn), which leaves", "length_ang": 2.005, "bond_order": 0.8, "charge": -1.17, "hydrogen_bonds_accepted": 0}, {"atoms": "Sn6–O7", "group": "OH", "length_ang": 1.989, "bond_order": 0.69, "charge": -0.92, "hydrogen_bonds_accepted": 0, "angle_from_the_leaving_atom": 116}, {"atoms": "Sn6–O8", "group": "OH", "length_ang": 2.0, "bond_order": 0.65, "charge": -0.9, "hydrogen_bonds_accepted": 1, "angle_from_the_leaving_atom": 101}, {"atoms": "Sn6–O9", "group": "OH", "length_ang": 1.986, "bond_order": 0.69, "charge": -0.93, "hydrogen_bonds_accepted": 0, "angle_from_the_leaving_atom": 115}], "highest_filled_eV": -10.188, "lowest_empty_eV": -0.367, "imaginary_modes_counted_as_real_per_cm": ["10i"]}, "etchant_with_its_waters": {"molecules": "H₃PO₄ + 3 H₂O", "highest_filled_eV": -11.023, "imaginary_modes_counted_as_real_per_cm": ["14i"]}}, "mechanism": "binding first: the metal takes a new group, beside its waters or in place of one, and the bond breaks afterwards", "lowest_path_found": [{"point": "the reactants' complex", "molecules": "Sn₂H₁₃NO₉ + H₃PO₄", "free_energy_at_25_C_kJ_per_mol": {"ωB97M-V": -102.7, "PBE0-D3(BJ)": -102.8, "r²SCAN-D4": -130.3, "LC-ωPBE-D3(BJ)": -106.7, "ωB97M-V in C-PCM": -112.3}, "energy_without_thermal_terms_by_ωB97M-V_kJ_per_mol": -195.0, "centre": "Sn6", "centre's_charge": 1.97, "centre's_neighbours": [{"atoms": "Sn6–N5", "group": "NH₂(Sn), which leaves", "length_ang": 2.138, "bond_order": 0.54, "charge": -0.95, "hydrogen_bonds_accepted": 0}, {"atoms": "Sn6–O7", "group": "OH", "length_ang": 2.063, "bond_order": 0.52, "charge": -0.86, "hydrogen_bonds_accepted": 1, "angle_from_the_leaving_atom": 94}, {"atoms": "Sn6–O8", "group": "OH", "length_ang": 2.0, "bond_order": 0.69, "charge": -0.92, "hydrogen_bonds_accepted": 0, "angle_from_the_leaving_atom": 124}, {"atoms": "Sn6–O9", "group": "OH", "length_ang": 2.077, "bond_order": 0.52, "charge": -0.89, "hydrogen_bonds_accepted": 1, "angle_from_the_leaving_atom": 86}, {"atoms": "Sn6–O17", "group": "OH", "length_ang": 2.022, "bond_order": 0.59, "charge": -0.89, "hydrogen_bonds_accepted": 1, "angle_from_the_leaving_atom": 107}]}, {"point": "saddle 1", "what": "Between the two ends of its descents, Sn6–O10 forms and H19 moves from O10 to O3.", "unstable_mode_per_cm": "54i", "that_mode_mostly_changes": ["Sn6–O10"], "free_energy_at_25_C_kJ_per_mol": {"ωB97M-V": -96.6, "PBE0-D3(BJ)": -91.4, "r²SCAN-D4": -120.6, "LC-ωPBE-D3(BJ)": -99.3, "ωB97M-V in C-PCM": -100.7}, "energy_without_thermal_terms_by_ωB97M-V_kJ_per_mol": -186.7, "centre": "Sn6", "centre's_charge": 1.95, "centre's_neighbours": [{"atoms": "Sn6–N5", "group": "NH₂(Sn), which leaves", "length_ang": 2.125, "bond_order": 0.57, "charge": -0.95, "hydrogen_bonds_accepted": 0}, {"atoms": "Sn6–O7", "group": "OH", "length_ang": 2.057, "bond_order": 0.54, "charge": -0.88, "hydrogen_bonds_accepted": 1, "angle_from_the_leaving_atom": 89}, {"atoms": "Sn6–O8", "group": "OH", "length_ang": 1.996, "bond_order": 0.67, "charge": -0.94, "hydrogen_bonds_accepted": 0, "angle_from_the_leaving_atom": 109}, {"atoms": "Sn6–O9", "group": "OH₂", "length_ang": 2.222, "bond_order": 0.34, "charge": -0.73, "hydrogen_bonds_accepted": 0, "angle_from_the_leaving_atom": 86}, {"atoms": "Sn6–O10", "group": "OH(P)", "length_ang": 2.87, "bond_order": 0.08, "charge": -0.9, "hydrogen_bonds_accepted": 0, "angle_from_the_leaving_atom": 76}, {"atoms": "Sn6–O17", "group": "OH", "length_ang": 1.994, "bond_order": 0.68, "charge": -0.93, "hydrogen_bonds_accepted": 0, "angle_from_the_leaving_atom": 142}], "other_changing_bonds": [{"atoms": "O3–H19", "length_ang": 1.391, "bond_order": 0.27}, {"atoms": "O10–H19", "length_ang": 1.074, "bond_order": 0.57}], "other_imaginary_modes_counted_as_real_per_cm": ["33i"]}, {"point": "intermediate 1", "what": "an intermediate with the bond whole, and a new group other than water on the metal", "molecules": "Sn₂H₁₆PNO₁₃", "free_energy_at_25_C_kJ_per_mol": {"ωB97M-V": -129.1, "PBE0-D3(BJ)": -115.8, "r²SCAN-D4": -146.3, "LC-ωPBE-D3(BJ)": -128.6, "ωB97M-V in C-PCM": -131.3}, "energy_without_thermal_terms_by_ωB97M-V_kJ_per_mol": -229.0, "centre": "Sn6", "centre's_charge": 1.94, "centre's_neighbours": [{"atoms": "Sn6–N5", "group": "NH₂(Sn), which leaves", "length_ang": 2.151, "bond_order": 0.52, "charge": -0.94, "hydrogen_bonds_accepted": 0}, {"atoms": "Sn6–O7", "group": "OH", "length_ang": 2.053, "bond_order": 0.55, "charge": -0.9, "hydrogen_bonds_accepted": 1, "angle_from_the_leaving_atom": 83}, {"atoms": "Sn6–O8", "group": "OH₂", "length_ang": 2.284, "bond_order": 0.28, "charge": -0.7, "hydrogen_bonds_accepted": 0, "angle_from_the_leaving_atom": 82}, {"atoms": "Sn6–O9", "group": "OH", "length_ang": 2.085, "bond_order": 0.47, "charge": -0.83, "hydrogen_bonds_accepted": 2, "angle_from_the_leaving_atom": 98}, {"atoms": "Sn6–O10", "group": "O(P)", "length_ang": 2.107, "bond_order": 0.44, "charge": -1.01, "hydrogen_bonds_accepted": 0, "angle_from_the_leaving_atom": 86}, {"atoms": "Sn6–O17", "group": "OH", "length_ang": 2.011, "bond_order": 0.64, "charge": -0.94, "hydrogen_bonds_accepted": 0, "angle_from_the_leaving_atom": 166}]}, {"point": "held point 1", "what": "No lower saddle was found for this part, in which Sn6–N5 breaks. In its place this is the structure relaxed with N5–Sn6 held apart, from which DFT falls to the bonded side when it's let go.", "force_left_on_that_bond_eV_per_ang": 0.07, "free_energy_at_25_C_kJ_per_mol": {"ωB97M-V": -58.3, "PBE0-D3(BJ)": -52.1, "r²SCAN-D4": -73.9, "LC-ωPBE-D3(BJ)": -57.3, "ωB97M-V in C-PCM": -62.1}, "energy_without_thermal_terms_by_ωB97M-V_kJ_per_mol": -149.3, "centre": "Sn6", "centre's_charge": 2.0, "centre's_neighbours": [{"atoms": "Sn6–N5", "group": "NH₂(Sn), which leaves", "length_ang": 3.698, "bond_order": 0, "charge": -1.0, "hydrogen_bonds_accepted": 0}, {"atoms": "Sn6–O7", "group": "OH", "length_ang": 2.033, "bond_order": 0.59, "charge": -0.89, "hydrogen_bonds_accepted": 1, "angle_from_the_leaving_atom": 75}, {"atoms": "Sn6–O8", "group": "OH₂", "length_ang": 2.17, "bond_order": 0.37, "charge": -0.72, "hydrogen_bonds_accepted": 0, "angle_from_the_leaving_atom": 95}, {"atoms": "Sn6–O9", "group": "OH", "length_ang": 1.986, "bond_order": 0.68, "charge": -0.88, "hydrogen_bonds_accepted": 1, "angle_from_the_leaving_atom": 171}, {"atoms": "Sn6–O14", "group": "O(P)", "length_ang": 2.032, "bond_order": 0.51, "charge": -0.99, "hydrogen_bonds_accepted": 0, "angle_from_the_leaving_atom": 64}, {"atoms": "Sn6–O17", "group": "OH", "length_ang": 2.002, "bond_order": 0.65, "charge": -0.86, "hydrogen_bonds_accepted": 1, "angle_from_the_leaving_atom": 65}]}, {"point": "the products' complex", "molecules": "SnH₉PO₉ + SnH₇NO₄", "free_energy_at_25_C_kJ_per_mol": {"ωB97M-V": -145.1, "PBE0-D3(BJ)": -135.2, "r²SCAN-D4": -167.1, "LC-ωPBE-D3(BJ)": -147.4, "ωB97M-V in C-PCM": -156.6}, "energy_without_thermal_terms_by_ωB97M-V_kJ_per_mol": -241.6, "centre": "Sn6", "centre's_charge": 1.96, "centre's_neighbours": [{"atoms": "Sn6–N5", "group": "NH₃(Sn), which leaves", "length_ang": 5.492, "bond_order": 0, "charge": -0.78, "hydrogen_bonds_accepted": 0}, {"atoms": "Sn6–O7", "group": "OH", "length_ang": 2.019, "bond_order": 0.61, "charge": -0.96, "hydrogen_bonds_accepted": 0}, {"atoms": "Sn6–O8", "group": "OH₂", "length_ang": 2.199, "bond_order": 0.34, "charge": -0.72, "hydrogen_bonds_accepted": 0}, {"atoms": "Sn6–O9", "group": "OH", "length_ang": 2.06, "bond_order": 0.53, "charge": -0.91, "hydrogen_bonds_accepted": 1}, {"atoms": "Sn6–O14", "group": "O(P)", "length_ang": 2.104, "bond_order": 0.43, "charge": -1.0, "hydrogen_bonds_accepted": 0}, {"atoms": "Sn6–O15", "group": "OH", "length_ang": 2.016, "bond_order": 0.62, "charge": -0.95, "hydrogen_bonds_accepted": 0}, {"atoms": "Sn6–O17", "group": "OH₂", "length_ang": 2.177, "bond_order": 0.35, "charge": -0.72, "hydrogen_bonds_accepted": 0}], "imaginary_modes_counted_as_real_per_cm": ["12i"]}], "barrier": {"at_25_C_kJ_per_mol": {"ωB97M-V": 70.8, "PBE0-D3(BJ)": 63.6, "r²SCAN-D4": 72.3, "LC-ωPBE-D3(BJ)": 71.3, "ωB97M-V in C-PCM": 69.2}, "range_over_the_methods_kJ_per_mol": 8.7, "that_range_as_percent_of_ωB97M-V's_barrier": 12, "by_ωB97M-V_it_runs": "from intermediate 1 to held point 1", "its_parts_by_ωB97M-V_kJ_per_mol": {"energy_in_a_vacuum": 47.0, "the_continuum": 32.7, "zero_point_energy": -9.1, "thermal_enthalpy": -1.1, "minus_T_times_entropy": 1.3}, "the_same_rise_by_the_structures'_B3LYP-D4_kJ_per_mol": 68.0}, "rates": [{"celsius": 25, "barrier_by_ωB97M-V_kJ_per_mol": 70.8, "log10_of_the_rate_per_second_with_1_mol_per_L_of_etchant": {"ωB97M-V": 0.4, "PBE0-D3(BJ)": 1.6, "r²SCAN-D4": 0.1, "LC-ωPBE-D3(BJ)": 0.3, "ωB97M-V in C-PCM": 0.7}}, {"celsius": 80, "barrier_by_ωB97M-V_kJ_per_mol": 71.2, "log10_of_the_rate_per_second_with_1_mol_per_L_of_etchant": {"ωB97M-V": 2.3, "PBE0-D3(BJ)": 3.4, "r²SCAN-D4": 2.1, "LC-ωPBE-D3(BJ)": 2.3, "ωB97M-V in C-PCM": 2.6}}, {"celsius": 160, "barrier_by_ωB97M-V_kJ_per_mol": 71.9, "log10_of_the_rate_per_second_with_1_mol_per_L_of_etchant": {"ωB97M-V": 4.3, "PBE0-D3(BJ)": 5.2, "r²SCAN-D4": 4.1, "LC-ωPBE-D3(BJ)": 4.2, "ωB97M-V in C-PCM": 4.5}}], "net_reaction": {"about": "That bond's reaction with the neutral reagent, between separate molecules in the continuum with no explicit water, each at 1 mol/L but for water, which is pure. Against eight measured equilibria, ωB97M-V's net reactions are 28 kJ/mol (109%) too favourable for the four in which HF replaces a borate's OH, and 6 (47%) off on average for the rest.", "smiles": "O=P(O)(O)O + [OH][Sn]([OH])([OH])[NH][Sn]([OH])([OH])[OH] >> O=P(O)(O)[O][Sn]([OH])([OH])[OH] + [NH2][Sn]([OH])([OH])[OH]", "free_energy_at_25_C_kJ_per_mol": {"ωB97M-V": -22.6, "PBE0-D3(BJ)": -23.1, "r²SCAN-D4": -26.6, "LC-ωPBE-D3(BJ)": -21.5, "CCSD(T)": -19.3, "ωB97M-V in C-PCM": -17.2}, "energy_without_thermal_terms_by_ωB97M-V_kJ_per_mol": -21.4}, "starts_in_the_search": 10841, "doubts": ["Some of these results are doubtful; see the notes after them."], "series": ["M(OH)₃–NHM(OH)₃, in which what changes is the element M", "Sn(OH)₃–NHSn(OH)₃ with each etchant"], "structures_ang": {"the separate cluster": ["O -0.736 1.825 3.026", "Sn -0.102 0.301 1.920", "O 1.157 -0.426 3.277", "O -1.590 -0.978 1.607", "N 0.667 0.799 0.124", "Sn 0.310 -0.106 -1.629", "O 0.042 1.099 -3.189", "O -1.360 -1.119 -1.200", "O 1.758 -1.321 -2.240", "H -1.366 2.384 2.542", "H 1.671 -1.172 2.925", "H -1.646 -1.169 0.642", "H 1.508 1.380 0.156", "H -0.626 1.781 -3.000", "H -1.480 -1.911 -1.749", "H 1.793 -1.369 -3.211"], "the reactants' complex": ["O 1.885 3.107 1.068", "Sn 0.465 1.966 0.192", "O 1.228 0.246 1.305", "O -0.755 2.138 2.031", "N -1.119 0.670 -0.628", "Sn -2.025 -0.927 0.467", "O -1.301 -2.388 -0.797", "O -3.871 -1.614 0.115", "O -2.707 0.550 1.757", "O 2.729 -1.395 -0.057", "P 2.143 -1.952 -1.313", "O 1.522 -0.870 -2.241", "O 1.069 -3.063 -1.119", "O 3.325 -2.675 -2.096", "O -0.518 3.534 -0.634", "O 1.618 1.460 -1.449", "O -0.688 -1.499 1.872", "H 2.389 2.596 1.720", "H 0.536 -0.399 1.646", "H -1.052 3.051 2.181", "H -1.864 1.314 -0.922", "H -1.838 -2.514 -1.595", "H -4.525 -1.062 0.574", "H -3.080 0.194 2.579", "H 1.856 -0.335 0.767", "H -1.601 1.541 2.016", "H 0.068 -2.749 -0.988", "H -0.059 4.367 -0.441", "H 3.066 -3.113 -2.925", "H 2.532 1.769 -1.348", "H -0.741 0.269 -1.495", "H 1.603 0.146 -1.904", "H -0.289 -2.359 1.660"], "saddle 1": ["O 2.146 3.174 0.684", "Sn 0.507 1.768 -0.041", "O 1.535 0.390 1.106", "O -0.546 2.249 1.663", "N -1.078 0.361 -0.679", "Sn -1.848 -1.267 0.448", "O -1.755 -2.442 -1.238", "O -3.841 -1.173 0.429", "O -1.844 0.138 2.170", "O 0.957 -1.832 0.225", "P 1.712 -2.331 -1.067", "O 2.685 -1.187 -1.520", "O 0.598 -2.436 -2.176", "O 2.456 -3.599 -0.864", "O -0.269 3.369 -1.007", "O 1.761 1.173 -1.560", "O -1.298 -2.638 1.788", "H 2.283 3.952 0.115", "H 1.272 -0.899 0.653", "H -1.115 3.025 1.535", "H -1.891 0.950 -0.904", "H -0.374 -2.478 -1.825", "H -4.178 -0.642 1.169", "H -1.491 -0.272 2.978", "H 1.304 0.457 2.046", "H -1.347 1.037 2.037", "H -2.040 -3.352 -1.055", "H 0.124 3.474 -1.887", "H 3.020 2.756 0.782", "H 1.433 1.443 -2.433", "H -0.775 -0.035 -1.577", "H 2.283 -0.233 -1.568", "H -0.387 -2.903 1.572"], "intermediate 1": ["O -3.688 -1.196 -1.102", "Sn -2.149 -0.344 -0.102", "O -1.060 -1.132 -1.842", "O -2.047 1.485 -1.022", "N -0.382 0.274 1.004", "Sn 1.649 -0.251 0.528", "O 1.066 -2.118 1.154", "O 2.006 0.431 2.678", "O 1.382 -0.594 -1.511", "O 1.927 1.786 0.071", "P 1.469 2.712 -1.082", "O -0.043 3.116 -0.850", "O 2.281 3.947 -1.221", "O 1.500 1.844 -2.414", "O -3.178 0.081 1.598", "O -1.501 -2.364 0.680", "O 3.620 -0.646 0.556", "H -4.505 -1.156 -0.580", "H -0.046 -0.983 -1.800", "H -2.464 1.490 -1.897", "H -0.551 -0.075 1.954", "H 1.683 -2.824 0.908", "H 2.943 0.346 2.930", "H 2.025 -1.230 -1.862", "H -1.202 -2.082 -1.984", "H 1.465 0.854 -2.220", "H -0.505 -2.385 0.885", "H 1.503 -0.037 3.368", "H -4.129 -0.076 1.494", "H -1.961 -2.622 1.497", "H -0.431 1.294 1.081", "H -0.780 2.419 -0.959", "H 4.106 0.034 0.063"], "held point 1": ["O -0.920 -4.383 0.908", "Sn -0.494 -2.527 0.310", "O 1.136 -2.963 -0.867", "O 0.632 -1.701 1.790", "N -1.447 -1.519 -1.161", "Sn -0.483 1.680 0.424", "O -1.098 2.191 -1.446", "O 0.284 0.770 2.238", "O 0.114 3.493 0.974", "O 0.564 0.676 -2.803", "P 1.718 0.500 -1.727", "O 2.808 1.501 -1.898", "O 2.267 -0.948 -1.923", "O 1.033 0.555 -0.326", "O 2.215 4.075 -0.902", "O -2.168 -1.670 1.591", "O -2.232 0.918 1.032", "H -1.705 -4.401 1.480", "H 1.823 -3.467 -0.403", "H 1.578 -1.819 1.599", "H -2.458 -1.654 -1.117", "H -1.002 3.144 -1.609", "H -0.285 0.877 3.019", "H 0.430 -0.251 2.103", "H -0.149 1.304 -2.465", "H 0.479 3.500 1.876", "H 1.769 -1.751 -1.493", "H 1.516 3.926 -0.233", "H 2.422 3.179 -1.246", "H -2.234 -0.675 1.446", "H -1.120 -1.823 -2.080", "H -2.070 -1.805 2.548", "H -2.920 1.065 0.360"], "the products' complex": ["O -0.332 -4.071 1.427", "Sn -0.134 -2.225 0.697", "O 1.827 -1.877 0.284", "O 0.114 -1.062 2.366", "N -0.207 -2.969 -1.380", "Sn -0.458 2.286 0.197", "O -1.806 3.008 -1.122", "O 0.817 1.321 1.707", "O 1.250 3.100 -0.615", "O 0.357 -0.626 -3.132", "P 0.896 0.348 -2.143", "O 1.215 1.743 -2.806", "O 2.287 -0.109 -1.538", "O -0.064 0.563 -0.944", "O -0.908 3.715 1.546", "O -1.992 -1.430 0.492", "O -2.023 1.051 1.072", "H -0.267 -4.078 2.395", "H 2.283 -1.559 1.081", "H -0.318 3.664 2.313", "H -1.099 -3.435 -1.578", "H -1.654 2.635 -2.004", "H 1.746 1.265 1.426", "H 0.538 0.371 1.985", "H -0.082 -2.211 -2.078", "H 1.211 4.069 -0.615", "H 2.172 -0.825 -0.823", "H 1.332 2.443 -2.075", "H -0.701 -0.999 2.891", "H -2.425 -1.612 -0.358", "H 0.539 -3.655 -1.533", "H -2.090 1.110 2.039", "H -2.026 0.052 0.827"]}, "notes_on_the_results": {"doubts": ["The highest point of the climb is held point 1, and no saddle, so the barrier is only a rough one."]}, "run_times": ["search by a learned potential (OrbMol-v2) plus a model of solvation (33 atoms): 831 s on 32 vCPUs (Intel Xeon).", "convergence of saddles, with the descents to their ends, by B3LYP-D4 in C-PCM water, in PySCF, 3 runs (33 atoms): 972 to 2,285 s each on 16 vCPUs (AMD EPYC).", "relaxation of the lowest candidates by B3LYP-D4 in C-PCM water, in PySCF, 6 runs (33 atoms): 732 to 1,262 s each on 16 vCPUs (AMD EPYC, Intel Xeon).", "search by a learned potential (OrbMol-v2) plus a model of solvation, 7 runs (14 to 33 atoms): 163 to 1,277 s each on 16 vCPUs (AMD EPYC, Intel Xeon).", "vibrations by B3LYP-D4 in C-PCM water, in PySCF, 12 runs (33 atoms): 810 to 1,573 s each on 32 vCPUs (AMD EPYC, Intel Xeon).", "def2-TZVPD single points in PySCF, in four functionals in SMD water, and in ωB97M-V also in C-PCM and a vacuum, 7 runs (33 atoms): 867 to 1,118 s each on 16 vCPUs (AMD EPYC, Intel Xeon).", "relaxation of the lowest candidates by B3LYP-D4 in C-PCM water, in PySCF, 2 runs (14 to 16 atoms): 271 to 393 s each on 8 vCPUs (AMD EPYC).", "vibrations by B3LYP-D4 in C-PCM water, in PySCF, 4 runs (14 to 17 atoms): 212 to 296 s each on 16 vCPUs (AMD EPYC, Intel Xeon).", "relaxation of the lowest candidates by B3LYP-D4 in C-PCM water, in PySCF, 4 runs (8 to 17 atoms): 66 to 276 s each on 4 vCPUs (AMD EPYC, Intel Xeon).", "def2-TZVPD single points in PySCF, in four functionals in SMD water, and in ωB97M-V also in C-PCM and a vacuum, 6 runs (8 to 17 atoms): 122 to 459 s each on 4 vCPUs (AMD EPYC, Intel Xeon).", "search by a learned potential (OrbMol-v2) plus a model of solvation, 2 runs (8 to 10 atoms): 161 to 267 s each on 4 vCPUs (AMD EPYC).", "vibrations by B3LYP-D4 in C-PCM water, in PySCF, 2 runs (8 to 10 atoms): 79 to 135 s each on 4 vCPUs (AMD EPYC)."]}